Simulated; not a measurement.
{"formula": "Cs3CeAc3S8", "space_group": "R-3m", "property": "Bader charges", "method": {"name": "r²SCAN+rVV10, with Bader's analysis of the density", "program": "our DFT code", "known_error": "In our tests on over 100 crystals, our DFT code's and VASP's mean charges of an element differed by 0.01 e in the median, and by about 0.3 e at most, in perchlorates, where our DFT code's match a calculation with all the electrons."}, "notes": ["Sites are numbered by element in the order of the structure's list, and are given only where an element's atoms differ by 0.05 e or more.", "A Bader charge is not an oxidation state: in a salt it's usually smaller, and in an alloy it also counts how the atoms share the space.", "Our own script averages the atoms' charges, and gives any maximum of the density on a bond between two like atoms of a non-metal or metalloid to those atoms.", "The values leave out spin–orbit coupling.", "The remaining notes are on the crystal's structure and ground state.", "r²SCAN leaves the 4f electron of trivalent Ce at the Fermi level, which can make an insulator a metal. A partly filled 4f shell has several states in r²SCAN, and a calculation can end in one that is up to 0.1 eV per atom above the lowest.", "The gap in r²SCAN+rVV10 is typically 20 to 30% too narrow, by our tests.", "With spin–orbit coupling a gap in r²SCAN+rVV10 is usually too narrow, so it needn't be nearer the real one than the gap without."], "caution": "The crystal's structure or ground state is in some doubt; see the notes after the results.", "structure": {"cell": {"a": 8.734, "c": 24.371}, "sites": [["Cs", "9d", 0.5, 0, 0.5], ["Ce", "3a", 0, 0, 0], ["Ac", "9e", 0.5, 0, 0], ["S", "6c", 0, 0, 0.2685], ["S", "18h", 0.1546, 0.8454, 0.0604]], "relaxed_in": "r²SCAN+rVV10", "starting_structure": "a calculated one from the Alexandria database"}, "values": {"mean_charges_e": {"Cs": 0.81, "Ce": 1.98, "Ac": 2.07, "S": -1.33}, "charges_of_unlike_sites_e": {"S1": -1.42, "S2": -1.3}, "mean_basin_volumes_Å3": {"Cs": 38.9, "Ce": 18.9, "Ac": 25.6, "S": 36.5}}, "ground_state": {"method": "r²SCAN+rVV10", "program": "our DFT code", "energy_above_hull_meV_per_atom": 42, "magnetic_order": "none"}, "notes_on_the_results": {"notes": ["The basins leave out 6% of the cell, where the density is under 0.001 electrons per bohr³.", "The remaining notes are on the crystal's structure and ground state.", "Its Ce comes out tetravalent, with no moment, which is doubtful in a compound without N, O, F or Cl: in our tests Ce was trivalent in all 30 such compounds that had a gap and a measured structure, though most of their formulas ask for that. So the real crystal, if it exists, may have moments on Ce, and then a narrower gap or none, whatever the method's usual error."]}, "run_times": {"this_property": ["Our DFT code, r²SCAN+rVV10 single point with Bader charges (15 atoms, 108 k-points): 44 s on 16 vCPUs (Intel Xeon)."]}}